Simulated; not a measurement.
{"property": "segregation of a dopant, solute or vacancy to a planar fault", "host": "Ti", "host_structure": "hcp", "fault": "I2 stacking fault on (0 0 0 1)", "guest": "Si on a site of Ti", "series": ["Guests on sites of Ti at the I2 stacking fault on (0 0 0 1) in hcp Ti"], "definition": "A segregation energy is that of the cell with the guest at a site, less that with it at the reference, 10.5 Å from the fault's middle. A negative one means that the fault binds the guest.", "method": "r²SCAN, with plane waves and PAW, in a fixed periodic cell of 120 sites, in which the faults lie 23 Å apart and the guest 10.2 Å from its images. The learned potential PET-MAD, which knows no charge, relaxed 15 starts, with the guest or its neighbours pushed off each site. r²SCAN relaxed every atom, from each ideal site, keeping each start's symmetry. The plane waves faded out smoothly about a cutoff of 360 eV, with Gaussian smearing of 0.2 eV, and energies are taken to zero width. It was relaxed on 3×3×1 k-points, and its energy is on 6×6×2. The DFT code's search for lower electronic states ran on each final structure, on the coarser mesh, and included magnetic ones. PBEsol and RPBE repeated the main sites as single points on r²SCAN's structures, at 330 and 330 eV. The structures were scaled by 0.989 for PBEsol and 1.011 for RPBE, which brings the pure host to that functional's own volume. There is no spin–orbit coupling, and no vibration or temperature. Neighbours are listed out to 3.51 Å, or to 1.22 times the nearest one's distance if that is more.", "known_errors": "No segregation energy has been checked directly. The changes that they imply in an intrinsic fault's energy missed their check against four measured alloys of Cu and Ag, with 5 to 10% of solute: all fell, as measured, but the median error was 75% (8 mJ/m²), and the three of Cu fell too far. Wider or longer cells, or denser k-meshes, moved the energies of ten substitutional solutes in nonmagnetic elemental metals by 0.005 eV (5%) on average, and at most by 0.02. Larger cells weren't tried in compounds. A search with three times the starts and no symmetry changed one of 13 cases drawn at random, none of them an interstitial, by over 0.01 eV. That was Ni in TiN, by 0.06, which can leave its site in several directions. A metal's expansion is an estimate, corrected by the finer mesh's stress and a guessed stiffness, and can differ by 0.05 Å from its relaxed structure's.", "doubts": ["Some of these results are doubtful; see the notes after them."], "segregation_energy_on_the_site_nearest_the_fault's_middle_eV": {"r2SCAN": -0.274, "PBEsol": -0.291, "RPBE": -0.256}, "agreement": "The methods agree on the sign. They span 0.035, or 13% of their mean size.", "sites": [{"height_ang": -1.17, "segregation_energy_eV": {"r2SCAN": -0.274, "PBEsol": -0.291, "RPBE": -0.256}, "r2SCAN": {"without_the_guest": {"stacking": "cubic", "neighbours_ang": "3 Ti at 2.888, 3 Ti at 2.895, 6 Ti at 2.936"}, "neighbours_ang": "3 Ti at 2.810, 3 Ti at 2.816, 6 Ti at 2.860", "move_off_the_site_ang": 0.02, "moment_muB": 0.0, "segregation_on_the_coarser_mesh_eV": -0.257}}, {"height_ang": -3.51, "segregation_energy_eV": {"r2SCAN": -0.165, "PBEsol": -0.135, "RPBE": -0.134}, "r2SCAN": {"without_the_guest": {"stacking": "hexagonal", "neighbours_ang": "3 Ti at 2.883, 3 Ti at 2.888, 6 Ti at 2.936"}, "neighbours_ang": "3 Ti at 2.797, 3 Ti at 2.805, 6 Ti at 2.891", "move_off_the_site_ang": 0.02, "segregation_on_the_coarser_mesh_eV": -0.157}}, {"height_ang": -5.84, "segregation_energy_eV": {"r2SCAN": -0.023}, "r2SCAN": {"without_the_guest": {"stacking": "hexagonal", "neighbours_ang": "3 Ti at 2.868, 3 Ti at 2.883, 6 Ti at 2.936"}, "neighbours_ang": "6 Ti at 2.792, 6 Ti at 2.870", "move_off_the_site_ang": 0.01, "segregation_on_the_coarser_mesh_eV": -0.024}}, {"height_ang": -8.16, "segregation_energy_eV": {"r2SCAN": 0.021}, "r2SCAN": {"without_the_guest": {"stacking": "hexagonal", "neighbours_ang": "3 Ti at 2.868, 3 Ti at 2.876, 6 Ti at 2.936"}, "neighbours_ang": "6 Ti at 2.789, 6 Ti at 2.867", "move_off_the_site_ang": 0.0, "segregation_on_the_coarser_mesh_eV": 0.024}}, {"height_ang": -10.48, "role": "the reference", "stands_at_eV": 0.0, "r2SCAN": {"without_the_guest": {"stacking": "hexagonal", "neighbours_ang": "3 Ti at 2.871, 3 Ti at 2.876, 6 Ti at 2.936"}, "neighbours_ang": "6 Ti at 2.791, 6 Ti at 2.866", "move_off_the_site_ang": 0.0}}], "change_in_the_fault's_energy_for_each_percent_of_those_sites_mJ_per_m2": {"about": "It's an estimate for dilute guests spread at random, with no segregation. One part sums the energies on the 6 atomic planes of Ti nearest the fault, and is uncertain by about 2.7, from the reference alone. The other is from the fault's own stress, as each per cent changes the lattice by −0.139%, taken as alike along all axes.", "r2SCAN": -21.0, "its_parts": {"from_the_sites": -19.9, "from_the_lattice": -1.1}}, "relaxation_volume_at_the_reference_from_the_cell's_pressure_r2SCAN_ang3": -7.3, "clean_fault_r2SCAN": {"energy_mJ_per_m2": 343, "expansion_along_the_normal_ang": 0.08, "volume_for_each_site_ang3": 17.38}, "perfect_crystal_r2SCAN": {"space_group": "P6_3/mmc (194)", "unstrained_cell_to_which_the_indices_refer": {"a_ang": 2.936, "b_ang": 2.936, "c_ang": 4.639, "alpha": 90.0, "beta": 90.0, "gamma": 120.0}, "bulk_modulus_at_fixed_shape_and_sites_GPa": 117}, "structures_r2SCAN": {"about": "The atoms are those nearest the guest, in Å from it, with z along the fault's normal.", "cell_ang": [[8.808, -5.085, 0.0], [0.0, 10.17, 0.0], [-1.468, -0.848, 23.278]], "at_a_height_of_-1.17_ang": ["Si 0.000 0.000 0.000", "Ti 0.001 -1.655 2.269", "Ti -1.433 0.828 2.269", "Ti 1.437 0.830 2.270", "Ti 1.402 -0.811 -2.302", "Ti -0.001 1.620 -2.302", "Ti -1.405 -0.811 -2.302", "Ti 1.433 2.473 -0.032", "Ti 2.858 0.004 -0.032", "Ti -1.425 -2.478 -0.031", "Ti -2.859 0.005 -0.031", "Ti 1.426 -2.481 -0.031", "Ti -1.436 2.475 -0.031", "Ti -2.986 -1.724 2.367", "Ti 2.990 -1.725 2.367", "Ti 0.001 3.452 2.367", "Ti 2.995 1.729 -2.380", "Ti -0.001 -3.458 -2.381", "Ti -2.995 1.728 -2.381", "Ti -0.001 0.000 -4.673", "Ti 1.463 -0.843 4.640", "Ti 0.001 1.689 4.640", "Ti -1.460 -0.843 4.643", "Ti -1.480 -4.206 2.316", "Ti 1.484 -4.204 2.316", "Ti -4.382 0.821 2.316", "Ti -2.899 3.387 2.316", "Ti 2.933 -3.364 -2.348", "Ti 4.379 -0.860 -2.347", "Ti -1.447 4.222 -2.348"], "at_the_reference": ["Si 0.000 0.000 0.000", "Ti 1.404 -0.811 -2.271", "Ti 0.000 1.622 -2.271", "Ti -1.405 -0.811 -2.271", "Ti 1.406 -0.812 2.271", "Ti -0.001 1.623 2.271", "Ti -1.407 -0.812 2.272", "Ti -1.403 -2.498 -0.003", "Ti -2.865 0.034 -0.003", "Ti 1.462 2.465 -0.003", "Ti 2.866 0.034 -0.003", "Ti 1.405 -2.500 -0.003", "Ti -1.463 2.467 -0.003", "Ti 0.000 -3.451 -2.335", "Ti -2.988 1.725 -2.335", "Ti 2.989 1.726 -2.335", "Ti 0.000 -3.452 2.335", "Ti -2.989 1.726 2.335", "Ti 2.989 1.726 2.336", "Ti 0.000 0.000 4.622", "Ti 0.001 0.000 -4.632", "Ti 4.367 -0.837 -2.304", "Ti 1.459 4.200 -2.304", "Ti -4.368 -0.837 2.303", "Ti -2.909 -3.364 2.303", "Ti 2.908 -3.364 -2.305", "Ti -1.460 4.200 -2.305", "Ti 2.909 -3.364 2.304", "Ti -1.459 4.201 2.304", "Ti -4.387 -2.533 -0.004"]}, "notes_on_the_results": {"doubts": ["r²SCAN gave the host's atoms moments of up to 0.24 μB, though it isn't a magnet. It tends to overstate metals' magnetism."]}, "run_times": ["r²SCAN relaxation of the perfect crystal, in the DFT code (2 atoms): 17 s on 8 vCPUs (AMD EPYC).", "r²SCAN relaxation of a fault, with single points of it and of the perfect crystal, in the DFT code (10 atoms): 127 s on 16 vCPUs (AMD EPYC).", "a search of a guest's sites and forms on the learned potential PET-MAD (120 atoms): 48 s on 16 vCPUs (AMD EPYC).", "r²SCAN runs of the wide cell without a guest, in the DFT code, 2 runs (120 atoms): 181 to 194 s each on 16 vCPUs (AMD EPYC, Intel Xeon Platinum 8488C).", "r²SCAN relaxation and single point of a guest at one site, in the DFT code, 5 runs (120 atoms): 959 to 4,471 s each on 32 vCPUs (AMD EPYC, AMD EPYC 9755).", "PBEsol search for the perfect crystal's volume, in the DFT code (2 atoms): 5 s on 8 vCPUs (AMD EPYC).", "PBEsol single points on r²SCAN's structures, in the DFT code, 2 runs (120 atoms): 403 to 482 s each on 16 vCPUs (AMD EPYC, Intel Xeon 6975P-C).", "PBEsol single points on r²SCAN's structures, in the DFT code (120 atoms): 1,060 s on 32 vCPUs (Intel Xeon).", "RPBE search for the perfect crystal's volume, in the DFT code (2 atoms): 7 s on 8 vCPUs (AMD EPYC).", "RPBE single points on r²SCAN's structures, in the DFT code, 2 runs (120 atoms): 656 to 1,457 s each on 16 vCPUs (AMD EPYC 9755, Intel Xeon).", "RPBE single points on r²SCAN's structures, in the DFT code (120 atoms): 32 s on one H100."]}